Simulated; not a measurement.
{"formula": "Mn5Si3", "space_group": "P6_3/mcm", "property": "magnetocrystalline anisotropy and orbital moments", "method": {"name": "r²SCAN with spin–orbit coupling, in the projected form, by second variation, summed by tetrahedra, without the spins' canting", "program": "dft", "known_error": "On 20 ferromagnetic metals in our tests, given their measured structures and orders, it had the measured easy direction for 16 and the anisotropy constant within a factor of two for 10, but another order can reverse its sign. r²SCAN has no unique form for spins that can tilt. On 60 random magnets with small cells, in the DFT code but with smearing, older PAW data and coarser k-meshes, the spin–orbit part in its multicollinear form, which we trust less, differed from the projected form's by a median of 21%, and had the other sign for 6."}, "notes": ["The anisotropy field is 2K/M, the magnetic hardness is √(K/μ₀M²), and the bound on the energy product is for a coercivity as large as that field.", "The anisotropy is for 0 K, and includes the dipolar energy. We haven't tested the orbital moments against measurements.", "An element's sites are numbered as they come in the structure.", "The remaining notes are on the crystal's structure and ground state.", "r²SCAN can give a metal moments that are too large, or that the real one lacks, and can choose the wrong order.", "r²SCAN's large moments on Mn made several metals' volumes over 5% too large in our tests."], "values": {"anisotropy_constant_MJ_per_m3": 0.46, "anisotropy_energy_meV_per_magnetic_atom": 0.058, "easy_axis": "c", "direction_is_clear_of_the_k_point_error": true, "anisotropy_field_T": 0.72, "magnetic_hardness_parameter": 0.47, "bound_on_the_energy_product_kJ_per_m3": 513, "spin_magnetisation_T": 1.62, "orbital_moments_μB": {"spins along c": {"Mn1": 0.023, "Mn2": 0.018}, "spins along a": {"Mn1": 0.019, "Mn2": 0.013}}}, "structure": {"cell": {"a": 6.961, "c": 4.822}, "sites": [["Mn", "4d", "1/3", "2/3", 0], ["Mn", "6g", 0.2428, 0, 0.25], ["Si", "6g", 0.5999, 0, 0.25]], "relaxed_in": "r²SCAN", "starting_structure": "a measured one from the Crystallography Open Database"}, "ground_state": {"method": "r²SCAN", "program": "dft", "energy_above_hull_meV_per_atom": 0, "magnetic_order": "ferromagnetic"}, "notes_on_the_results": {"notes": ["Spin–orbit coupling is added to the collinear state by second variation. In r²SCAN the spin moments within atomic spheres are Mn1 2.34, Mn2 3.26, Si −0.17 μB.", "The easy axis is c. Spins at right angles to it, along a, cost 0.058 meV per magnetic atom more, so K = 0.46 MJ/m³, to within about 0.01 from the k-points and how they are summed.", "In meV per magnetic atom, the energy along a less that along c is made of +0.042 from spin–orbit coupling in second variation with smearing, +0.000 from removing the smearing and +0.017 from the dipolar fields between the atoms (without a sample's shape). Half the change in each element's spin–orbit energy is Mn +0.042, Si −0.001. That splits what two elements cause together equally between them, and would add up to the first part if second order were exact.", "Orbital moments are means over a site's atoms, projected on orthogonalised (Löwdin) atomic orbitals, in second variation, and positive where parallel to the atom's spin.", "The dipolar part is summed over the spin density of the run without spin–orbit coupling. It leaves out each atom's field on itself, taking an atom to be all the points that lie nearest to it.", "In its projected form, r²SCAN sees the spin density only along the direction that is being tested, so a tilt of the spins away from that direction has no exchange field. Symmetry lets the spins cant when they lie along some of these directions. The projected form leaves out the energy of that canting, which can exceed the whole anisotropy, and reverse its sign.", "The finest k-mesh has 1,728 points. The directions' energies are summed on it by tetrahedra, which have no smearing but converge more slowly with the k-mesh. The density, the spin and orbital moments and the elements' shares have a Gaussian smearing of 0.1 eV. The PAW data and the cutoff, of 528 eV, are the defaults of the DFT code."]}, "run_times": {"this_property": ["r²SCAN single point (16 atoms, 216 k-points, spin-polarised): 27 s on 4 vCPUs (Intel Xeon).", "NumPy and SciPy, dipolar sum over the spin density: 9 s on 4 vCPUs (Intel Xeon).", "r²SCAN single point with force-theorem magnetic anisotropy, continued from the converged state (16 atoms, 216 k-points, 1,728-point k-mesh for the non-self-consistent bands, spin-polarised): 3.2 min on 4 vCPUs (Intel Xeon).", "Together these used 15 vCPU-minutes."]}}